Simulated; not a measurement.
{"formula": "Ba3Ta5O15", "space_group": "P4/mbm", "property": "core-level shift in X-ray photoemission", "of": {"line": "O 1s", "reference": "IrO₂, in space group 136"}, "method": {"name": "r²SCAN without spin–orbit coupling, with a core electron lifted to the Fermi level on one atom in a supercell of 92 atoms, and the valence electrons relaxed (ΔSCF). Our own script subtracts the reference crystal's result", "program": "VASP 6.6.1", "known_error": "In our tests on 43 lines of metals it missed the measured shifts by 0.3 eV on average, and Pd's and Pt's in intermetallics were about 0.6 too high."}, "notes": ["The sites of O are numbered as the structure lists them, and a value without a site is the mean over its atoms.", "A positive shift is a higher binding energy than the reference's. The initial-state part is from the level's depth in the ground state, and the screening part is positive where the hole is screened less well than in the reference. Satellites, vibrations and surfaces are left out.", "The level's depth is from the crystal's own cell, and the screening part from two runs of the supercell with the same settings, with the hole and without. There the hole's atom is a species of its own, and the others may have softer PAW files.", "The reference was calculated at its measured structure."], "caution": "The crystal's structure or ground state is in some doubt; see the notes after the results.", "structure": {"cell": {"a": 12.636, "c": 3.982}, "sites": [["Ba", "2a", 0, 0, 0], ["Ba", "4g", 0.1693, 0.6693, 0], ["Ta", "2c", 0, 0.5, 0.5], ["Ta", "8j", 0.0766, 0.2131, 0.5], ["O", "2d", 0, 0.5, 0], ["O", "4h", 0.2813, 0.7813, 0.5], ["O", "8i", 0.0779, 0.2084, 0], ["O", "8j", 0.0067, 0.6563, 0.5], ["O", "8j", 0.0683, 0.8595, 0.5]], "relaxed_in": "r²SCAN", "starting_structure": "a calculated one from the Materials Project"}, "values": {"binding_energy_from_the_fermi_level_eV": 531.0, "binding_energy_shift_eV": 1.0, "initial_state_part_eV": 0.07, "screening_part_eV": 0.93, "binding_energy_from_the_fermi_level_by_site_eV": {"O1": 530.64, "O2": 531.32, "O3": 530.8, "O4": 531.14, "O5": 530.97}, "binding_energy_shift_by_site_eV": {"O1": 0.64, "O2": 1.32, "O3": 0.8, "O4": 1.14, "O5": 0.97}, "initial_state_part_by_site_eV": {"O1": -0.2, "O2": 0.33, "O3": -0.03, "O4": 0.12, "O5": 0.05}, "screening_part_by_site_eV": {"O1": 0.84, "O2": 0.99, "O3": 0.84, "O4": 1.02, "O5": 0.92}, "counted_from": "the Fermi level", "reference_counted_from": "the Fermi level"}, "ground_state": {"method": "r²SCAN", "program": "our DFT code", "energy_above_hull_meV_per_atom": 0, "magnetic_order": "none"}, "notes_on_the_results": {"notes": ["The remaining notes are on the crystal's structure and ground state.", "The ground state's Fermi level lies about 0.5 eV above a gap of about 3.0 eV, with 2 electrons between them for every 46 atoms. A functional without exact exchange, or a high symmetry, can spread out a carrier that the real crystal traps."]}, "run_times": {"this_property": ["VASP, r²SCAN ground state with its core levels, 2 runs: 61 s (6 atoms, 1,408 k-points) and 12 min (46 atoms, 144 k-points) on 16 vCPUs.", "VASP, r²SCAN ΔSCF core-level binding energy from a ground state and a core-hole run, 6 runs: from 15 min (48 atoms, 75 k-points) to 23 min (92 atoms, 24 k-points) on 16 vCPUs (Intel Xeon), summing to 1.8 h.", "Together these used 32 vCPU-hours.", "Its runs, timed or not, include those on its reference."]}}